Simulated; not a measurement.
{"material": "Pt₃Sn(111) on ThO₂(110) (fluorite structure)", "family": "metal films on oxides and halides", "design": {"metal": "Pt3Sn(111)", "substrate": "ThO2(110)"}, "interface": "Pt₃Sn(111) on ThO₂(110) (fluorite structure)", "metal_structure": "L1₂", "model": "A clean film on a clean face, at 0 K. It is strained to a common cell with at least six of its atoms to a layer, and never to a smaller one or a multiple of that, even where the two lattices match, so it usually meets the face at many different sites. The work of adhesion is the work to part them, or twice the metal's surface energy if that is less. The contact angle follows from it by the Young–Dupré equation.", "method": "r²SCAN+rVV10 with PAW at 450 eV, in the DFT code. The learned potential PET-MAD searched for the face's reconstruction and the film's placing, and DFT relaxed the lowest that it found, with the ceramic's lower half held and the film's outer layers rigid. There is no dipole correction. Each material's crystal and surface energy, and an insulator's band edges, were calculated once beforehand, and aren't among this design's timed runs.", "check_against_measurements": {"summary": "The work of adhesion was compared with published wetting, mostly read at second hand (Harding 1970, Ogino 1973, Li 1992, Gladkikh 2015, and others). Nearly all is of liquid drops, whose works were divided by 0.78, the median ratio of the liquids' measured tensions to the calculated surface energies. On 46 pairs, changes were 0.73 J/m² off, against 0.84 for predicting none, but changes of substrate alone were no better than predicting none, and Fe, Co and Ni on silica came out about 1 J/m² too low. So the least change is supported only for a change of metal. A single contact angle, fitted to all pairs, does better, at 0.60. Pairs that reacted in the laboratory were left out, though some are allowed here, such as Ti on MgO. The angle was not scored, and the height and the barrier are unchecked. Three pairs that were found later, on Y₂O₃ and BaTiO₃, were missed by 0.4 to 0.6 J/m², and leave those figures nearly as they are. Only 16 of the listed crystals were compared, so the rest are unchecked, as are films of Sb, Bi and compounds.", "properties": {"work of adhesion": {"bar": "missed, with an error in a change of 0.73 J/m² where at most 0.45 was allowed, and 73% of signs right where 80% were needed", "least_change_taken_as_resolved": "0.8 J/m²"}}, "failed": {"a work of adhesion's change between two substrates": "an error in a change of 0.68 J/m², against a bar of 0.45 and 0.60 for predicting no change"}}, "warnings": ["The film is perfectly ordered, and none of its elements is let gather at a face. Its contact angle is only formal."], "caution": "Some of these results are doubtful; see the notes after them.", "work_of_adhesion_J_per_m2": 1.07, "work_to_part_J_per_m2": 1.07, "work_to_part_before_sides_relax_J_per_m2": 1.42, "work_to_part_by_PET_MAD_J_per_m2": 0.61, "given_back_as_sides_relax_J_per_m2": {"film": 0.13, "ceramic": 0.22}, "contact_angle_degrees": 112, "metal_surface_energy_J_per_m2": 1.71, "ceramic_surface_energy_mean_of_both_faces_J_per_m2": 1.63, "first_layer_above_highest_ceramic_atom_angstrom": 2.57, "first_layer_to_nearest_ceramic_atom": {"Pt–O": {"least_angstrom": 3.01, "mean_angstrom": 3.39, "film_atoms": 12, "film_atoms_near_the_least": 5, "near_means_within_angstrom": 0.35}, "Pt–Th": {"least_angstrom": 3.05, "mean_angstrom": 3.62, "film_atoms": 12, "film_atoms_near_the_least": 4, "near_means_within_angstrom": 0.35}, "Sn–O": {"least_angstrom": 2.06, "mean_angstrom": 2.6, "film_atoms": 4, "film_atoms_near_the_least": 2, "near_means_within_angstrom": 0.35}, "Sn–Th": {"least_angstrom": 3.43, "mean_angstrom": 3.47, "film_atoms": 4, "film_atoms_near_the_least": 4, "near_means_within_angstrom": 0.35}}, "in_the_top_angstrom_of_a_cell_of_the_bare_face": "2 O and 1 Th", "area_angstrom2": 110.4, "film_principal_strains": [0.0056, -0.0147], "angle_as_laid_between_film_shortest_in_plane_bond_and_face_shortest_repeat_degrees": 29.5, "k_mesh": [5, 2, 1], "electron_barrier_with_HSE06_edges_eV": 3.92, "ceramic_HSE06_gap_on_its_mesh_eV": 6.26, "barrier_range_over_the_middle_atoms_eV": 0.7, "barrier_definition": "The bulk's HSE06 conduction edge, lined up on the electrostatic potential at the slab's middle atoms, less the slab's r²SCAN+rVV10 Fermi level. The range is the span of those atoms' line-ups. That span is between single sites of a thin, relaxed slab, and isn't the mean's error. In 173 test designs the innermost atoms alone moved the mean by at most about 0.25 eV.", "bulk_HSE06_and_r2SCAN_edges_seconds_on_16_CPUs": 8, "crystals": ["Pt₃Sn is indexed in Pm-3m, with a = 4.010 Å, as DFT relaxed it. It started from the Crystallography Open Database's entry 1523555, which PET-MAD relaxed first."], "structure_relaxed_by_PET_MAD": {"cell_angstrom": [[0.0, 5.587, 0.0], [-19.753, 0.0, 0.0], [0.0, 0.0, 28.775]], "elements": ["O", "O", "O", "O", "O", "Th", "Th", "Th", "Th", "Th", "O", "O", "O", "O", "O", "O", "O", "O", "O", "O", "Th", "Th", "Th", "Th", "Th", "O", "O", "O", "O", "O", "O", "O", "O", "O", "O", "Th", "Th", "Th", "Th", "Th", "O", "O", "O", "O", "O", "O", "O", "O", "O", "O", "Th", "Th", "Th", "Th", "Th", "O", "O", "O", "O", "O", "O", "O", "O", "O", "O", "Th", "Th", "Th", "Th", "Th", "O", "O", "O", "O", "O", "Pt", "Pt", "Pt", "Pt", "Pt", "Pt", "Pt", "Pt", "Pt", "Pt", "Pt", "Pt", "Sn", "Sn", "Sn", "Sn", "Pt", "Pt", "Pt", "Pt", "Pt", "Pt", "Pt", "Pt", "Pt", "Pt", "Pt", "Pt", "Sn", "Sn", "Sn", "Sn", "Pt", "Pt", "Pt", "Pt", "Pt", "Pt", "Pt", "Pt", "Pt", "Pt", "Pt", "Pt", "Sn", "Sn", "Sn", "Sn", "Pt", "Pt", "Pt", "Pt", "Pt", "Pt", "Pt", "Pt", "Pt", "Pt", "Pt", "Pt", "Sn", "Sn", "Sn", "Sn"], "positions_angstrom": [[-13.827, 4.272, 5.5], [-9.876, 4.272, 5.5], [-5.926, 4.272, 5.5], [-1.975, 4.272, 5.5], [-17.777, 4.272, 5.5], [-15.801, 0.001, 5.588], [-11.851, 0.001, 5.588], [-7.9, 0.001, 5.588], [-3.95, 0.001, 5.588], [-19.752, 0.001, 5.588], [-13.827, 1.316, 5.5], [-9.876, 1.316, 5.5], [-5.926, 1.316, 5.5], [-1.975, 1.316, 5.5], [-17.777, 1.316, 5.5], [-15.802, 1.381, 7.403], [-11.851, 1.381, 7.403], [-7.901, 1.381, 7.403], [-3.95, 1.381, 7.403], [-19.752, 1.381, 7.403], [-13.826, 2.794, 7.338], [-9.876, 2.794, 7.338], [-5.925, 2.794, 7.338], [-1.975, 2.794, 7.338], [-17.777, 2.794, 7.338], [-15.802, 4.206, 7.403], [-11.851, 4.206, 7.403], [-7.901, 4.206, 7.403], [-3.95, 4.206, 7.403], [-19.752, 4.206, 7.403], [-13.827, 4.19, 9.384], [-9.876, 4.19, 9.384], [-5.926, 4.19, 9.384], [-1.975, 4.19, 9.384], [-17.777, 4.19, 9.384], [-15.802, 0.0, 9.384], [-11.852, 0.0, 9.384], [-7.901, 0.0, 9.384], [-3.95, 0.0, 9.384], [0.0, 0.0, 9.384], [-13.827, 1.397, 9.384], [-9.876, 1.397, 9.384], [-5.926, 1.397, 9.384], [-1.975, 1.397, 9.384], [-17.777, 1.397, 9.384], [-15.902, 1.391, 11.415], [-11.811, 1.421, 11.336], [-7.903, 1.365, 11.323], [-3.973, 1.387, 11.333], [-19.693, 1.348, 11.391], [-13.799, 2.78, 11.46], [-9.851, 2.807, 11.416], [-5.929, 2.794, 11.42], [-2.003, 2.784, 11.43], [-17.797, 2.822, 11.468], [-15.696, 4.216, 11.41], [-11.914, 4.249, 11.378], [-7.879, 4.201, 11.328], [-3.964, 4.224, 11.326], [-19.792, 4.169, 11.336], [-13.719, 4.168, 13.557], [-9.862, 4.302, 13.15], [-5.919, 4.249, 13.229], [-2.051, 4.232, 13.222], [-17.781, 4.374, 13.126], [-15.787, 0.014, 13.319], [-11.698, 0.081, 13.272], [-7.86, -0.04, 13.236], [-4.017, 0.04, 13.237], [-19.9, -0.066, 13.271], [-13.807, 1.237, 13.128], [-9.81, 1.37, 13.227], [-5.953, 1.322, 13.2], [-2.01, 1.296, 13.182], [-17.869, 1.446, 13.577], [-0.763, 8.498, 16.33], [-15.678, 5.598, 16.319], [-10.993, 8.634, 16.298], [-5.942, 5.909, 16.315], [-3.312, 6.96, 16.286], [-18.114, 4.407, 16.318], [-13.212, 6.843, 16.287], [-8.268, 4.371, 16.319], [-0.76, 5.765, 16.317], [-15.751, 8.387, 16.402], [-10.702, 5.797, 16.311], [-5.681, 8.712, 16.289], [-3.184, 4.195, 16.298], [-18.087, 7.261, 15.685], [-13.467, 3.99, 15.677], [-8.369, 7.279, 16.279], [-2.446, 5.711, 18.659], [-17.333, 8.538, 18.682], [-12.338, 5.663, 18.65], [-7.38, 8.519, 18.636], [-4.943, 4.43, 18.644], [0.009, 7.124, 18.679], [-14.818, 4.302, 18.67], [-9.889, 7.194, 18.637], [-2.489, 8.517, 18.643], [-17.283, 5.768, 18.655], [-12.423, 8.472, 18.651], [-7.469, 5.739, 18.666], [-4.932, 7.198, 18.523], [0.012, 4.333, 18.564], [-14.812, 7.08, 18.592], [-9.908, 4.343, 18.56], [-4.104, 8.522, 20.96], [-18.919, 5.728, 20.96], [-13.981, 8.522, 20.96], [-9.042, 5.728, 20.96], [-1.635, 4.331, 20.96], [-16.45, 7.125, 20.96], [-11.512, 4.331, 20.96], [-6.573, 7.125, 20.96], [-4.104, 5.728, 20.96], [-18.919, 8.522, 20.96], [-13.981, 5.728, 20.96], [-9.042, 8.522, 20.96], [-1.635, 7.125, 20.96], [-16.45, 4.332, 20.96], [-11.512, 7.125, 20.96], [-6.573, 4.332, 20.96], [-0.812, 8.522, 23.275], [-15.627, 5.728, 23.275], [-10.688, 8.522, 23.275], [-5.75, 5.728, 23.275], [-3.281, 7.125, 23.275], [-18.096, 4.331, 23.275], [-13.158, 7.125, 23.275], [-8.219, 4.331, 23.275], [-0.812, 5.728, 23.275], [-15.627, 8.522, 23.275], [-10.688, 5.728, 23.275], [-5.75, 8.522, 23.275], [-3.281, 4.331, 23.275], [-18.096, 7.125, 23.275], [-13.158, 4.331, 23.275], [-8.219, 7.125, 23.275]]}, "structure_relaxed_by_DFT": {"cell_angstrom": [[0.0, 5.587, 0.0], [-19.753, 0.0, 0.0], [0.0, 0.0, 28.775]], "elements": ["O", "O", "O", "O", "O", "Th", "Th", "Th", "Th", "Th", "O", "O", "O", "O", "O", "O", "O", "O", "O", "O", "Th", "Th", "Th", "Th", "Th", "O", "O", "O", "O", "O", "O", "O", "O", "O", "O", "Th", "Th", "Th", "Th", "Th", "O", "O", "O", "O", "O", "O", "O", "O", "O", "O", "Th", "Th", "Th", "Th", "Th", "O", "O", "O", "O", "O", "O", "O", "O", "O", "O", "Th", "Th", "Th", "Th", "Th", "O", "O", "O", "O", "O", "Pt", "Pt", "Pt", "Pt", "Pt", "Pt", "Pt", "Pt", "Pt", "Pt", "Pt", "Pt", "Sn", "Sn", "Sn", "Sn", "Pt", "Pt", "Pt", "Pt", "Pt", "Pt", "Pt", "Pt", "Pt", "Pt", "Pt", "Pt", "Sn", "Sn", "Sn", "Sn", "Pt", "Pt", "Pt", "Pt", "Pt", "Pt", "Pt", "Pt", "Pt", "Pt", "Pt", "Pt", "Sn", "Sn", "Sn", "Sn", "Pt", "Pt", "Pt", "Pt", "Pt", "Pt", "Pt", "Pt", "Pt", "Pt", "Pt", "Pt", "Sn", "Sn", "Sn", "Sn"], "positions_angstrom": [[-13.827, 4.272, 5.5], [-9.876, 4.272, 5.5], [-5.926, 4.272, 5.5], [-1.975, 4.272, 5.5], [-17.777, 4.272, 5.5], [-15.801, 0.001, 5.588], [-11.851, 0.001, 5.588], [-7.9, 0.001, 5.588], [-3.95, 0.001, 5.588], [-19.752, 0.001, 5.588], [-13.827, 1.316, 5.5], [-9.876, 1.316, 5.5], [-5.926, 1.316, 5.5], [-1.975, 1.316, 5.5], [-17.777, 1.316, 5.5], [-15.802, 1.381, 7.403], [-11.851, 1.381, 7.403], [-7.901, 1.381, 7.403], [-3.95, 1.381, 7.403], [-19.752, 1.381, 7.403], [-13.826, 2.794, 7.338], [-9.876, 2.794, 7.338], [-5.925, 2.794, 7.338], [-1.975, 2.794, 7.338], [-17.777, 2.794, 7.338], [-15.802, 4.206, 7.403], [-11.851, 4.206, 7.403], [-7.901, 4.206, 7.403], [-3.95, 4.206, 7.403], [-19.752, 4.206, 7.403], [-13.827, 4.19, 9.384], [-9.876, 4.19, 9.384], [-5.926, 4.19, 9.384], [-1.975, 4.19, 9.384], [-17.777, 4.19, 9.384], [-15.802, 0.0, 9.384], [-11.852, 0.0, 9.384], [-7.901, 0.0, 9.384], [-3.95, 0.0, 9.384], [0.0, 0.0, 9.384], [-13.827, 1.397, 9.384], [-9.876, 1.397, 9.384], [-5.926, 1.397, 9.384], [-1.975, 1.397, 9.384], [-17.777, 1.397, 9.384], [-15.907, 1.389, 11.416], [-11.796, 1.425, 11.342], [-7.907, 1.371, 11.334], [-3.967, 1.388, 11.335], [-19.693, 1.36, 11.402], [-13.795, 2.765, 11.401], [-9.84, 2.804, 11.384], [-5.929, 2.782, 11.388], [-2.011, 2.771, 11.404], [-17.804, 2.828, 11.415], [-15.699, 4.201, 11.423], [-11.925, 4.233, 11.387], [-7.864, 4.184, 11.333], [-3.966, 4.198, 11.338], [-19.798, 4.16, 11.35], [-13.703, 4.167, 13.617], [-9.86, 4.323, 13.127], [-5.92, 4.208, 13.294], [-2.058, 4.208, 13.281], [-17.776, 4.365, 13.152], [-15.782, 0.009, 13.264], [-11.691, 0.082, 13.224], [-7.864, -0.047, 13.206], [-4.024, 0.012, 13.201], [-19.911, -0.081, 13.236], [-13.815, 1.225, 13.106], [-9.797, 1.385, 13.292], [-5.949, 1.285, 13.21], [-2.008, 1.271, 13.204], [-17.854, 1.443, 13.607], [-0.714, 8.492, 16.303], [-15.691, 5.654, 16.315], [-10.972, 8.642, 16.246], [-6.02, 6.114, 16.246], [-3.309, 6.981, 16.267], [-18.096, 4.364, 16.255], [-13.24, 6.888, 16.266], [-8.276, 4.404, 16.309], [-0.702, 5.756, 16.318], [-15.712, 8.412, 16.347], [-10.743, 5.771, 16.317], [-5.633, 8.923, 16.162], [-3.075, 4.218, 16.192], [-18.04, 7.239, 15.649], [-13.451, 4.039, 15.675], [-8.481, 7.325, 16.181], [-2.432, 5.728, 18.62], [-17.311, 8.527, 18.619], [-12.344, 5.696, 18.615], [-7.334, 8.519, 18.542], [-4.942, 4.45, 18.576], [0.012, 7.146, 18.644], [-14.816, 4.319, 18.617], [-9.881, 7.227, 18.596], [-2.496, 8.53, 18.586], [-17.296, 5.751, 18.617], [-12.408, 8.503, 18.589], [-7.45, 5.741, 18.626], [-4.928, 7.216, 18.451], [0.037, 4.336, 18.539], [-14.808, 7.107, 18.571], [-9.907, 4.364, 18.549], [-4.111, 8.531, 20.911], [-18.926, 5.738, 20.911], [-13.988, 8.531, 20.911], [-9.049, 5.738, 20.911], [-1.642, 4.341, 20.912], [-16.456, 7.134, 20.912], [-11.518, 4.341, 20.912], [-6.58, 7.134, 20.912], [-4.111, 5.738, 20.912], [-18.926, 8.531, 20.912], [-13.988, 5.738, 20.912], [-9.049, 8.531, 20.912], [-1.642, 7.134, 20.912], [-16.456, 4.341, 20.912], [-11.518, 7.134, 20.912], [-6.58, 4.341, 20.912], [-0.819, 8.531, 23.226], [-15.634, 5.738, 23.226], [-10.695, 8.531, 23.226], [-5.757, 5.738, 23.226], [-3.288, 7.134, 23.226], [-18.103, 4.341, 23.226], [-13.164, 7.134, 23.226], [-8.226, 4.341, 23.226], [-0.819, 5.738, 23.226], [-15.634, 8.531, 23.226], [-10.695, 5.738, 23.226], [-5.757, 8.531, 23.226], [-3.288, 4.341, 23.226], [-18.103, 7.134, 23.226], [-13.164, 4.341, 23.226], [-8.226, 7.134, 23.226]]}, "notes_on_the_results": {"warnings": ["The ceramic's top, from which the height is taken, is at its highest O, and 0.33 Å above the bare face's. Of the atoms in its outer 1 Å, 2 of 10 O have risen by 0.33 Å and 3 of 10 O have sunk by 0.12 to 0.17 Å. The rest have kept their heights within 0.1 Å."]}, "run_times": ["search of a film's placings with PET-MAD (139 atoms): 147 s on 16 vCPUs (AMD EPYC).", "r²SCAN+rVV10 relaxation of a slab, 5 runs (64 to 139 atoms): 100 to 1,340 s each on 16 vCPUs (AMD EPYC, Intel Xeon).", "r²SCAN+rVV10 levels of a slab (139 atoms): 301 s on 16 vCPUs (AMD EPYC)."]}